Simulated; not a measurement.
{"formula": "NaCuMnTe2", "space_group": "P3m1", "property": "band gap", "method": {"name": "HSE06, without phonons or spin–orbit coupling, but for the values that name the coupling", "program": "dft", "known_error": "In our tests on 44 magnetic insulators of 3d metals, HSE06 missed the measured gap, mostly an edge of absorption, by 0.7 eV on average, and was usually too wide."}, "notes": ["Whether the gap is direct is judged in the zone of the magnetic cell, which is twice as large as the crystal's primitive cell and folds its bands.", "That is with the moments along c, and is only an estimate, since a magnet's band edges may be other states in the two methods.", "The remaining notes are on the crystal's structure and ground state.", "r²SCAN+rVV10 can choose the wrong magnetic order, or give one to a crystal that really has none."], "caution": "The crystal's structure or ground state is in some doubt; see the notes after the results.", "structure": {"cell": {"a": 4.335, "c": 7.64}, "sites": [["Na", "1a", 0, 0, 0], ["Cu", "1b", "1/3", "2/3", 0.3699], ["Mn", "1c", "2/3", "1/3", 0.5885], ["Te", "1b", "1/3", "2/3", 0.7279], ["Te", "1c", "2/3", "1/3", 0.2447]], "relaxed_in": "r²SCAN+rVV10", "starting_structure": "a calculated one, made by putting other elements into a structure from the Materials Project or the Crystallography Open Database and relaxing it with the learned potential PET-OMat"}, "values": {"band_gap_eV": 1.81, "gap_type": "indirect", "least_direct_gap_eV": 2.02, "band_gap_with_spin_orbit_eV": 1.7}, "ground_state": {"method": "r²SCAN+rVV10", "program": "dft", "energy_above_hull_meV_per_atom": 11, "band_gap_eV": 0.97, "band_gap_with_spin_orbit_eV": 0.86, "magnetic_order": "antiferromagnetic"}, "notes_on_the_results": {"notes": ["The gap with spin–orbit coupling is HSE06's, less the 0.11 eV that the coupling takes from the gap in r²SCAN+rVV10 on this structure.", "The remaining notes are on the crystal's structure and ground state.", "A non-collinear magnetic order, of which none was calculated, is likely to be lower.", "In its magnetic order, a distortion strains the crystal by up to 0.2% and shifts atoms by up to 0.02 Å, which is averaged out in the structure that is given."]}, "run_times": {"this_property": ["HSE06 single point with band energies (10 atoms, 45 k-points, bands at 10 k-points, spin-polarised): 2.1 min on 16 vCPUs (Intel Xeon)."]}}